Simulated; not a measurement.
{"formula": "Zr3NbSe8", "space_group": "R-3m", "property": "electric field gradients and quadrupole couplings", "method": {"name": "r²SCAN+rVV10", "program": "dft", "known_error": "In our tests on 74 crystals, none a known magnet or with a U, 83 quadrupole couplings lay typically 10% from the measured ones, but small ones can be far off, and in four salts with nearly degenerate d orbitals Fe's Mössbauer splittings were mostly 1.6 to 3 times too large."}, "notes": ["The gradients are for atoms at rest. Vzz is the tensor's principal value of largest size. A coupling is the size of eQVzz/h, for the isotope's tabulated quadrupole moment Q (Stone, IAEA, INDC(NDS)-0833, 2021). A site's number counts its element's sites in the structure's order.", "The gradients are those of the magnetic state, whose order, uneven filling of the orbitals or slight distortion can give a site a gradient or an asymmetry that the structure's symmetry forbids. Where it makes a site's atoms differ, the largest is given. An NQR line leaves out the hyperfine field of that order, which would split it."], "caution": "Some of these results are doubtful; see the notes after them.", "structure": {"cell": {"a": 7.438, "c": 19.026}, "sites": [["Zr", "9d", 0.5, 0, 0.5], ["Nb", "3b", 0, 0, 0.5], ["Se", "6c", 0, 0, 0.2508], ["Se", "18h", 0.1627, 0.8373, 0.5832]], "relaxed_in": "r²SCAN+rVV10", "starting_structure": "a calculated one from the Alexandria database"}, "values": {"sites": {"Zr": {"Vzz_1e21_V_per_m2": -3.41, "asymmetry": 0.58, "isotope": "91Zr", "quadrupole_coupling_size_MHz": 14.5, "highest_NQR_line_MHz": 4.12}, "Nb": {"Vzz_1e21_V_per_m2": -4.22, "asymmetry": 0.0, "Vzz_axis": "along c", "isotope": "93Nb", "quadrupole_coupling_size_MHz": 32.6, "highest_NQR_line_MHz": 5.44}, "Se1": {"Vzz_1e21_V_per_m2": 0.03}, "Se2": {"Vzz_1e21_V_per_m2": 3.24, "asymmetry": 0.02}}}, "ground_state": {"method": "r²SCAN+rVV10", "program": "dft", "energy_above_hull_meV_per_atom": 51, "magnetic_order": "antiferromagnetic"}, "notes_on_the_results": {"notes": ["By Löwdin's projections, Nb's d orbitals hold 3.89 electrons, and dxy + dx²−y² − (dxz + dyz)/2 − dz² is −0.01, with z along the axis of Vzz. These counts move charge from anions to cations, so they compare only between sites with like neighbours, and to about 0.03 electron. A positive imbalance makes Vzz more positive, but uneven p orbitals, which aren't counted, often outweigh it.", "At Zr, Se1 and Se2, a coarser mesh of k-points may change the gradient by up to a quarter, or by 0.04 × 10²¹ V/m² where it is small.", "At Se1 the asymmetry comes out as 0.00. Only Vzz is given as a value, and it shows only that the gradient is near zero, since in a metal so small a one may be mostly the k-mesh's noise.", "The remaining notes are on the crystal's structure and ground state.", "The crystal's relaxation began in space group C2/m with 12 atoms in the primitive cell, and ended within 0.03 Å of the higher symmetry of space group R-3m.", "DFT often gives a metal weak moments that the real one lacks, so this one's may not be real."]}, "run_times": {"this_property": ["r²SCAN+rVV10 single point with electric field gradients, 2 runs (24 atoms, spin-polarised): 71 s (196 k-points) and 1.8 min (392 k-points) on 16 vCPUs.", "r²SCAN+rVV10 single point (24 atoms, 192 k-points, spin-polarised): 3.4 min on 16 vCPUs (Intel Xeon).", "Together these used 1.7 vCPU-hours."]}}